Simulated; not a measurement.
{"formula": "In4Sb3Se", "space_group": "I-42m", "property": "surface energy and work function", "of": {"face": "(0 0 1)", "termination": "half a plane of Sb, with 2 In at 1.64 Å beneath it as cut"}, "method": {"name": "r²SCAN+rVV10 on a slab", "program": "dft"}, "notes": ["The cut leaves half of one plane on each side, and a face that ends in a whole plane can have very different values.", "The cut breaks 9.4 In–Sb (2.84 Å) bonds per nm², for the two new faces together.", "The slab is bare and stoichiometric. A learned potential (PET-OMat) chose its cut and starting positions, from which r²SCAN+rVV10 relaxed it.", "The values leave out spin–orbit coupling."], "caution": "Some of these results are doubtful; see the notes after them.", "structure": {"cell": {"a": 6.535, "c": 12.913}, "sites": [["In", "8i", 0.2453, 0.2453, 0.3772], ["Sb", "2a", 0, 0, 0], ["Sb", "4d", 0, 0.5, 0.25], ["Se", "2b", 0, 0, 0.5]], "relaxed_in": "r²SCAN+rVV10", "starting_structure": "a calculated one from the Alexandria database", "slab": {"atoms": 32, "thickness_A": 12.9, "surface_cell": {"a": 6.53, "b": 13.07, "gamma": 90.0}}}, "values": {"surface_energy_J_per_m2": null, "work_function_eV": null}, "ground_state": {"method": "r²SCAN+rVV10", "program": "dft", "energy_above_hull_meV_per_atom": 103, "magnetic_order": "none"}, "notes_on_the_results": {"notes": ["More than 3.5 Å below the face, neighbouring atoms move 0.7 Å against each other as the slab relaxes, so it may no longer be a piece of this crystal. So its figures are unreliable, and none is given as a value."], "on_the_method": {"known_error": "None applies, since it gives no value."}}, "run_times": {"this_property": ["The learned potential PET-OMat, first guess at the structure, which DFT may not use (8 atoms): 10 s on 4 vCPUs (AMD EPYC).", "The learned potential PET-OMat, screening and relaxations of candidate slabs, 4 runs (at most 112 atoms): from 35 s (1 face) to 3.5 min (13 faces) on 16 vCPUs, summing to 6.5 min.", "r²SCAN+rVV10 relaxation in a fixed cell, 6 runs (cell with vacuum): from 42 s (16 atoms, 36 k-points, 6 steps) to 3.4 min (32 atoms, 18 k-points, 20 steps) on 16 vCPUs (AMD EPYC), summing to 10 min.", "r²SCAN+rVV10 single point, 8 runs: from 29 s (8 atoms, 891 k-points) to 2.0 min (48 atoms, 36 k-points, cell with vacuum) on 16 vCPUs, summing to 8.7 min.", "r²SCAN+rVV10 single point, 3 runs: from 32 s (8 atoms, 735 k-points) to 66 s (16 atoms, 432 k-points) on 16 vCPUs (AMD EPYC), summing to 2.3 min.", "r²SCAN+rVV10 single point with band energies (16 atoms, 81 k-points, bands at 20 k-points, cell with vacuum): 51 s on 16 vCPUs (AMD EPYC).", "Together these used 7.5 vCPU-hours.", "These runs were for 6 cuts of its faces together."]}}